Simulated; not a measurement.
{"formula": "LaPt4Sn12", "space_group": "Im-3", "property": "orbital make-up of the electronic states", "method": {"name": "r²SCAN, with Löwdin's projections of the states", "program": "our DFT code", "known_error": "In our tests on 61 crystals, our DFT code and VASP agreed within 0.05 eV on a centre and 1 point on a share nine times in ten, but another choice of orbitals often changes a share by 10 to 60% of itself, and typically moves a centre by 0.1 eV, or by 0.3 for an early metal's d and 0.7 for a metal's p."}, "notes": ["Our DFT code projects the states on free atoms' orbitals, made orthogonal by Löwdin's method, and our own script averages over energy, so counts and shares are approximate.", "A shell's centre is the mean energy of the middle 80% of its filled states, over all its element's atoms, and its marks are the means around their 10% and 90% points. Its count includes its share of the bonds, so a formally empty shell has one too.", "Energies are from the Fermi level, and states are counted down to −12 eV, or −17 for La 5d, Sn 5s and Sn 5p. A shell may have gaps between its marks, so its centre is a mean and needn't be a level. Weight in a distant band can pull a mark far out, and the centre too.", "Densities of states are of both spins, and are converged to about 5%, except beside narrow peaks and in dips. Those at the Fermi level are averaged over about 0.1 eV, so beside a steep edge they take in its tail.", "The rest of the states lies in shells that aren't named, such as most elements' outer s, or in no orbital, as between the atoms. Most metals' empty p shells aren't projected on, so their neighbours' counts and shares take in part of that weight.", "The d shell of La is wide enough to take in part of the neighbours' states, so its weight in the filled states and at the Fermi level can be too high.", "The f shell of La is empty in the free atom, so its count is mixed in from other states, and its weight in the filled states and at the Fermi level depends much on the projection.", "These states are calculated without spin–orbit coupling, which would split Pt 5d and Sn 5p.", "The remaining notes are on the crystal's structure and ground state.", "r²SCAN puts grey tin, the reference for Sn, about 0.1 eV per atom too far below white tin, the metal (against the real difference in Mehl et al., arXiv:2010.07168). So a metal's formation energy can be about 0.1 eV too high for each Sn atom, as our fit to measured intermetallics also finds, with a wide scatter. That changes its energy above the hull only where elemental Sn is a competing phase."], "values": {"filled_shells": {"La 5d": {"electrons_per_atom": 2.1, "centre_eV": -2.28, "lower_mark_eV": -7.1, "upper_mark_eV": -0.4}, "La 4f": {"electrons_per_atom": 0.2, "centre_eV": -1.09, "lower_mark_eV": -4.3, "upper_mark_eV": -0.1}, "Pt 5d": {"electrons_per_atom": 9.0, "centre_eV": -3.67, "lower_mark_eV": -5.3, "upper_mark_eV": -2.1}, "Sn 5s": {"electrons_per_atom": 1.5, "centre_eV": -7.11, "lower_mark_eV": -9.7, "upper_mark_eV": -2.4}, "Sn 5p": {"electrons_per_atom": 2.5, "centre_eV": -2.92, "lower_mark_eV": -7.3, "upper_mark_eV": -0.5}}, "states_at_the_fermi_level_per_eV_per_atom": 0.51, "mean_states_per_eV_per_atom_in_ranges_from_the_fermi_level": {"−1.5 to 0 eV": 0.57, "−0.3 to 0 eV": 0.46, "0 to 0.3 eV": 0.51, "0 to 1.5 eV": 0.35}, "shares_at_the_fermi_level_percent": {"Sn 5p": 72, "Sn 5s": 7, "La 5d": 6, "Pt 5d": 6, "La 4f": 3, "the rest": 5}, "states_at_the_fermi_level_per_eV_per_atom_of_its_element": {"La 5d": 0.53, "La 4f": 0.26, "Pt 5d": 0.13, "Sn 5s": 0.05, "Sn 5p": 0.52}}, "structure": {"cell": {"a": 9.454}, "sites": [["La", "2a", 0, 0, 0], ["Pt", "8c", 0.25, 0.25, 0.25], ["Sn", "24g", 0, 0.1583, 0.3449]], "relaxed_in": "r²SCAN", "starting_structure": "a calculated one from the Alexandria database"}, "ground_state": {"method": "r²SCAN", "program": "our DFT code", "energy_above_hull_meV_per_atom": 8, "magnetic_order": "none"}, "notes_on_the_results": {"notes": ["Within 1.5 eV of the Fermi level the density of states, per eV and atom and averaged over about 0.1 eV, is highest (1.59) at the upper end of that range. Unaveraged, it is under 0.002, as in a gap or a very light band, from about +0.92 to +1.17 eV."]}, "run_times": {"this_property": ["Our DFT code, r²SCAN single point with density of states (17 atoms, 6×6×6 k-mesh, 10×10×10 k-mesh for the density of states): 48 s on 16 vCPUs (Intel Xeon)."]}}